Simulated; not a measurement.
{"formula": "RbCaUCl6", "space_group": "P-31c", "property": "Bader charges", "method": {"name": "r²SCAN+U (U = 1 eV on uranium), with Bader's analysis of the density", "program": "our DFT code", "known_error": "In our tests on over 100 crystals, our DFT code's and VASP's mean charges of an element differed by 0.01 e in the median, and by about 0.3 e at most, in perchlorates, where our DFT code's match a calculation with all the electrons."}, "notes": ["A Bader charge is not an oxidation state: in a salt it's usually smaller, and in an alloy it also counts how the atoms share the space.", "Our own script averages the atoms' charges, and gives any maximum of the density on a bond between two like atoms of a non-metal or metalloid to those atoms.", "The values leave out spin–orbit coupling.", "The remaining notes are on the crystal's structure and ground state.", "The ground state's moments on uranium are the spins alone, without the orbital moments that spin–orbit coupling brings. The real moments on uranium, and their order, may be quite different, or they may vanish.", "In our tests on UO₂, CeO₂ and CeF₃, the gap in r²SCAN+U was about 1 to 3 eV too narrow (against the measured gaps in Chen and Kaltsoyannis, J. Phys. Chem. C 126, 11426, 2022; Lukens et al., Chemical Science, 2023; and Itoh et al., Journal of Luminescence, 2009).", "With spin–orbit coupling a gap in r²SCAN+U is usually too narrow, so it needn't be nearer the real one than the gap without.", "r²SCAN+U can choose the wrong magnetic order, or give one to a crystal that really has none."], "caution": "The crystal's structure or ground state is in some doubt; see the notes after the results.", "structure": {"cell": {"a": 7.257, "c": 13.885}, "sites": [["Rb", "2b", 0, 0, 0], ["Ca", "2c", "1/3", "2/3", 0.25], ["U", "2d", "2/3", "1/3", 0.25], ["Cl", "12i", 0.0037, 0.374, 0.1391]], "relaxed_in": "r²SCAN+U (U = 1 eV on uranium)", "starting_structure": "a calculated one from the Alexandria database"}, "values": {"mean_charges_e": {"Rb": 0.9, "Ca": 1.6, "U": 2.14, "Cl": -0.77}, "mean_basin_volumes_Å3": {"Rb": 30.1, "Ca": 13.2, "U": 22.0, "Cl": 37.5}}, "ground_state": {"method": "r²SCAN+U", "program": "our DFT code", "energy_above_hull_meV_per_atom": 34, "magnetic_order": "ferromagnetic", "kind_of_order_is_decided_in_this_method": false}, "notes_on_the_results": {"notes": ["The basins leave out 8% of the cell, where the density is under 0.001 electrons per bohr³.", "The remaining notes are on the crystal's structure and ground state.", "The magnetic order is undecided, since the lowest states are too close to rank with confidence. The spins lie 7.3 Å or more apart and hardly couple, so they would be paramagnetic at all but the lowest temperatures."]}, "run_times": {"this_property": ["Our DFT code, r²SCAN+U single point with Bader charges (18 atoms, 75 k-points, spin-polarised): 15 s on 16 vCPUs (AMD EPYC)."]}}